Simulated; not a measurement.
{"formula": "Sc3FeGe3", "space_group": "C2/m", "property": "magnetic moments under pressure", "method": {"name": "r²SCAN, from cells of slightly less and more volume with the shape and atoms relaxed, at 0 K", "program": "dft", "known_error": "In our tests of r²SCAN on three strongly magnetic metals, the net moment's fall with pressure was within 12% of the measured one in two of them, but three times too small in YFe₂, and in 29 crystals whose d ln m/d ln V was 1 or more, another meta-GGA found no magnetic order in half, and typically differed by a factor of two in the rest."}, "notes": ["The remaining notes are on the crystal's structure and ground state.", "r²SCAN puts the magnetic metals Cr, Fe and Co too low in energy beside many of their compounds, so one that has been made can seem unstable, most of all where that element is among its competing phases.", "r²SCAN can give a metal moments that are too large, or that the real one lacks, and can choose the wrong order."], "caution": "The crystal's structure or ground state is in some doubt; see the notes after the results.", "values": {"log_moment_slope_with_log_volume": 1.12, "hydrostatic_bulk_modulus_GPa": 99.3}, "structure": {"cell": {"a": 10.117, "b": 4.032, "c": 13.139, "beta": 110.29}, "sites": [["Sc", "4i", 0.0267, 0, 0.3793], ["Sc", "4i", 0.0974, 0, 0.9207], ["Sc", "4i", 0.2425, 0, 0.2263], ["Fe", "4i", 0.2602, 0, 0.5926], ["Ge", "4i", 0.3641, 0, 0.4509], ["Ge", "4i", 0.3717, 0, 0.9254], ["Ge", "4i", 0.4631, 0, 0.7627]], "relaxed_in": "r²SCAN", "starting_structure": "a calculated one from the Alexandria database"}, "ground_state": {"method": "r²SCAN", "program": "dft", "energy_above_hull_meV_per_atom": 27, "magnetic_order": "antiferromagnetic"}, "notes_on_the_results": {"notes": ["With 2% less and more volume (steps of 0.02 in ln V), and the shape and atoms relaxed, in the same magnetic order, the pressure changes by +2.07 and −1.90 GPa, which is a bulk modulus of 99.3 GPa. Each 1% of volume changes a by 0.37%, b by 0.30% and c by 0.34%, and the angles too.", "The integral of the spin density's size, which is 0.43 μB per atom, changes by −2.31% when squeezed and by +2.17% when stretched, so d ln m/d ln V is 1.12.", "The remaining notes are on the crystal's structure and ground state.", "In its magnetic order, a distortion shifts atoms by up to 0.03 Å, which is averaged out in the structure that is given."]}, "run_times": {"this_property": ["r²SCAN relaxation in a fixed cell, 9 runs (28 atoms, 192 k-points, spin-polarised): from 4.0 min (3 steps) to 14 min (5 steps) on 16 vCPUs, summing to 76 min."]}}